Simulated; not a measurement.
{"formula": "La2RhCuAs2O2", "space_group": "P-4m2", "property": "lattice thermal conductivity", "of": {"temperature_K": 600}, "method": {"name": "the phonons' Boltzmann equation with three-phonon, four-phonon and isotope scattering but none by electrons, and wave-like tunnelling between branches, on forces from r²SCAN", "program": "The DFT code, phono3py 4.13 and FourPhonon 1.3, with our own scripts for the force constants", "known_error": "In our tests near 300 K, some in PBEsol, crystals that were too anharmonic for this method or had imaginary modes came out at 0.3 to 4 times the measured value."}, "notes": ["The crystal is taken as perfectly ordered, and any mixing of its elements on one kind of site, as in a solid solution, would usually lower the conductivity, and greatly if their masses differ widely.", "In r²SCAN the crystal has no gap, or one of under 0.1 eV. Heat that electrons carry, which is most of a good metal's, is left out, and so is their scattering of phonons. In our test, InAs, InSb and black phosphorus, whose calculated gaps are under 0.1 eV, came within 13% of their measured conductivities. Cu, TiC and θ-TaN came within 15% of the lattice's part in published calculations that have that scattering, but W was 4 times as high. Al was about 2 to 3.5 times as high as published even without it. TiN, HfN, TaC and NbC, which were checked for their high values, were 4 to 9 times as high as published lattice parts.", "The supercells' electrons are smeared by 0.2 eV, which weakens any anomaly that comes from the Fermi surface.", "Wavevectors q are in the reciprocal axes of the conventional cell.", "The remaining notes are on the crystal's structure and ground state.", "r²SCAN binds monovalent Cu in oxides too weakly against divalent Cu and the metal, by about 0.1 eV for each Cu atom in our test against measurement. So it makes Cu₂O unstable against CuO and Cu, though the real one is stable."], "caution": "Some of these results are doubtful; see the notes after them.", "structure": {"cell": {"a": 4.149, "c": 8.467}, "sites": [["La", "2g", 0, 0.5, 0.3595], ["Rh", "1a", 0, 0, 0], ["Cu", "1b", 0.5, 0.5, 0], ["As", "2g", 0, 0.5, 0.851], ["O", "1c", 0.5, 0.5, 0.5], ["O", "1d", 0, 0, 0.5]], "relaxed_in": "r²SCAN", "starting_structure": "a calculated one from the Open Quantum Materials Database"}, "values": {"conductivity_W_per_m_K": null}, "ground_state": {"method": "r²SCAN", "program": "dft", "energy_above_hull_meV_per_atom": 27, "magnetic_order": "none"}, "notes_on_the_results": {"notes": ["The conductivity isn't settled, since at 600 K the calculated widths of its phonons are on average 11.8% of their frequencies, and we trust this perturbation theory only up to 8%. Without four-phonon scattering, whose calculated rates are unsure once they are so high, the mean width would be 6.0%. The fitted force constants give no imaginary phonon.", "The solution itself came to 1.18 W/(m K), as a mean over directions. That and the figures below may be far off, and count as no values. In our tests, crystals that were too anharmonic mostly came out at 0.4 to 0.9 times their measured conductivities, but CuI at 4 times. The force constants were fitted to the forces in 140 randomly displaced supercells, without the long-range forces of Born charges, which need a gap.", "By direction, the solution came to 1.59 W/(m K) in the plane of a and b, and 0.34 along c.", "The heat capacity is 2.22 MJ/(m³ K). In displacements as large as classical thermal motion's, the cubic forces are 28% of the harmonic ones. The strongest bonds set that figure, which says little of a loosely held atom. Over all the modes, most of which carry little heat, the phonons' widths are on average 11.8% of their frequencies, and would be 6.0% without four-phonon scattering. Four-phonon collisions make 25% of the scattering of those that carry the heat.", "Half of the heat is carried by phonons below 119 cm⁻¹, and nine tenths below 385, in a spectrum that reaches 496 and whose widest gap runs from 236 to 275. Half is carried by free paths of over 1.9 nm, in modes that hold 7.2% of the heat capacity. Half is carried by phonons that are faster than 2.3 km/s, and half by those that live longer than 0.72 ps. These medians follow whichever modes still carry the heat, so more scattering can raise them. Those figures are of the mean over directions. In the worst one, half of the heat is carried by modes that hold 0.09% of the heat capacity, and the carriers' velocities have a median component that way of 1.9 km/s, and their lifetimes a median of 5.1 ps. In the best, those are 5.0%, 1.8 km/s and 0.62 ps.", "By frequency, in steps of 50 cm⁻¹ from zero, the shares of the heat are 26, 20, 8, 4, 1, 3, 20, 11 and 6%, with 3% above 450. By branch, counted from the lowest at each wavevector, the first 6 carry 7, 10, 11, 1, 5 and 4%, and the other 18 together 61%.", "These are the 8 modes with the largest shares of the heat on this mesh of 1,183 wavevectors, each with its number of equivalent wavevectors, its frequency, speed and lifetime, and their joint share: branch 3 at q = (1/13, 0, 0), ×4, 30 cm⁻¹, 4.6 km/s, 12 ps, 4.5%; branch 3 at q = (0, 0, 1/7), ×2, 21 cm⁻¹, 3.7 km/s, 25 ps, 2.8%; branch 2 at q = (1/13, 1/13, 0), ×4, 23 cm⁻¹, 2.5 km/s, 18 ps, 1.8%; branch 3 at q = (1/13, 0, 1/7), ×8, 36 cm⁻¹, 4.1 km/s, 3.1 ps, 1.6%; branch 1 at q = (1/13, 0, 1/7), ×8, 17 cm⁻¹, 2.0 km/s, 10 ps, 1.3%; branch 2 at q = (2/13, 1/13, 1/7), ×16, 37 cm⁻¹, 2.3 km/s, 4.2 ps, 1.0%; branch 2 at q = (1/13, 1/13, 1/7), ×8, 26 cm⁻¹, 2.5 km/s, 5.1 ps, 0.9%; branch 3 at q = (1/13, 1/13, 0), ×4, 40 cm⁻¹, 4.0 km/s, 3.1 ps, 0.8%. The modes nearest Γ also stand for the longer waves that the mesh misses, so their shares, and those of the lowest frequencies, depend on the mesh. The four-phonon rates are sampled at random, so the lifetime and share of a mode that is scattered mostly that way can be far off.", "It would be 46% higher without four-phonon scattering, the same with one isotope of each element, and 3% lower by relaxation times, which treat every collision as resisting the flow. Tunnelling between modes gives 15% of it, or 0.18 W/(m K), which is left out of the shares of the heat above. Our own correction for the longest sound waves, which phono3py's mesh samples poorly, gives 5% of the conductivity. In grains of 100 nm, whose walls scatter every phonon, it is 1.11 W/(m K), or 94% as much. That includes 0.18 W/(m K) of tunnelling, which was calculated again with the walls' scattering added to the modes' widths. Of the heat in those grains, tunnelling aside, half is carried below 148 cm⁻¹ and nine tenths below 389, and the lowest three branches carry 24%. With tunnelling, the conductivity within such a grain is 1.52 W/(m K) along a, 1.52 along b and 0.28 along c. Tunnelling isn't calculated again for the mean values without four-phonon scattering and with one isotope of each element, but is held at 0.18 W/(m K).", "By the fitted force constants, the lowest optical mode at Γ is 61 cm⁻¹, moving the atoms mostly perpendicular to c, with 42% of its kinetic energy on Cu, 41% on As and 12% on Rh; and the lowest mode of the waves that double the cell, at X, is 38 cm⁻¹, moving the atoms mostly perpendicular to c, with 65% of its kinetic energy on Rh and 35% on As. Under 40 cm⁻¹ the fit can be off by tens of cm⁻¹, and can hide a weak instability. A mode can be low because its atoms are heavy, so these shares needn't show which atom is held most loosely.", "At 600 K its phonons are strongly damped. Heat then also shifts their frequencies, which is left out, and can change the value by a third or more.", "A separate calculation of its harmonic spectrum, by frozen waves, found no imaginary mode at its own wavevectors."]}, "run_times": {"this_property": ["Drawing of randomly displaced supercells: 1 s on 4 vCPUs (AMD EPYC).", "r²SCAN single point, 144 runs: from 14 s (24 atoms, 36 k-points) to 84 s (40 atoms, 4×4×4 k-mesh) on 16 vCPUs (Intel Xeon), summing to 1.7 h.", "phono3py and FourPhonon, phonon Boltzmann transport with three-phonon scattering and randomly sampled four-phonon processes, after a fit of force constants to given forces (8 atoms, 1,183 three-phonon q-points): 2.4 min on 16 vCPUs (AMD EPYC).", "Together these used 28 vCPU-hours."]}}